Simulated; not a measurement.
{"formula": "MoNi", "space_group": "Cmcm", "property": "plasma frequency and Fermi velocity", "method": {"name": "r²SCAN", "program": "The DFT code and BoltzTraP2 26.3.1", "known_error": "In our tests on 28 metals, its plasma frequencies missed the measured ones by 13% in the median and were mostly too high, most of all in the magnets Fe and FeSn, at 1.7 and 2.6 times the measured."}, "notes": ["BoltzTraP2 interpolated the bands from 630 irreducible k-points. The sums over the Fermi surface are at 300 K, without spin–orbit coupling. The plasma frequency is Drude's, unscreened. All electrons are taken to have one mean free path λ, which isn't calculated. Correlations that make electrons heavier are left out."], "structure": {"cell": {"a": 2.56, "b": 9.863, "c": 4.087}, "sites": [["Mo", "4c", 0, 0.165, 0.25], ["Ni", "4c", 0, 0.4341, 0.25]], "relaxed_in": "r²SCAN", "starting_structure": "a calculated one from the Alexandria database"}, "values": {"plasma_frequency_eV": 5.73, "rms_fermi_velocity_1e5_m_per_s": 4.53, "resistivity_times_mean_free_path_1e-16_ohm_m2": 7.62, "lowest_plasma_frequency_eV": 3.89, "highest_plasma_frequency_eV": 6.8, "resistivity_times_mean_free_path_along_best_axis_1e-16_ohm_m2": 5.56, "resistivity_times_mean_free_path_along_worst_axis_1e-16_ohm_m2": 16.3}, "ground_state": {"method": "r²SCAN", "program": "dft", "energy_above_hull_meV_per_atom": 58, "magnetic_order": "none"}, "notes_on_the_results": {"notes": ["The plasma frequency is 6.80 eV along a, 6.09 along c and 3.89 along b, with a root mean square of 5.73. On their own k-mesh, these sums have 0.79 states per eV and atom at the Fermi level.", "The resistivity times λ is 5.56 × 10⁻¹⁶ Ω m² along c, 6.56 along a and 16.3 along b, with a harmonic mean of 7.62.", "The remaining notes are on the crystal's structure and ground state.", "Another structure of this formula, one built by analogy with a form of MoCo, in space group R-3m, lies 14 meV per atom below the crystal."]}, "run_times": {"this_property": ["r²SCAN single point with band energies, 3 runs (4 atoms, 800 k-points): from 13 s (bands at 320 k-points) to 18 s (bands at 630 k-points) on 4 vCPUs (Intel Xeon), summing to 46 s.", "BoltzTraP2, band interpolation and Boltzmann transport, 2 runs (4 atoms, 6 bands): 9 s (268 irreducible k-points) and 9 s (630 irreducible k-points) on 4 vCPUs (AMD EPYC).", "Together these used 4.3 vCPU-minutes."]}}